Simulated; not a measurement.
{"subject": "Diffusion of one Na adatom on Ag(111)", "series": ["Adatoms on Ag(111), in which the adatom changes", "Na adatoms on metals' close-packed faces, in which the substrate's metal changes"], "substrate": "The cell has Ag₆₄ and one adatom, in 11.53 × 11.53 Å at 60°, and is 22.6 Å high. It was cut from the fcc crystal (a = 4.077 Å in r²SCAN+rVV10), with close-packed rows along x, and its lowest 32 atoms are held. The clean slab was relaxed in each semilocal method, also from one random shake, which found nothing lower by over 0.02 eV. No other reconstruction was tried, whatever the real face does.", "method": {"r²SCAN+rVV10": "Plane-wave PAW in the DFT code, with a cutoff of 450 eV (the middle of a smooth one), 3 × 3 k-points centred on Γ, Gaussian smearing of 0.15 eV extrapolated to zero, and a dipole correction. Sites and saddles were run without spin, unless a test of each found a lower magnetic state. Each site and saddle is converged to 0.03 eV/Å on DFT's own forces, and each saddle's DFT curvature along its path is negative or nearly zero, unless a doubt says otherwise. Forces had an SCF tolerance of 1e-6 eV an atom, which is looser than the default. Each energy had the default, and the program's search for lower electronic states.", "PBEsol": "Converged in the same way at its own lattice constant (-0.6%), with a cutoff of 420 eV. Its points began at r²SCAN+rVV10's, and it had no search of its own for other sites or paths.", "RPBE": "Converged in the same way at its own lattice constant (+3.3%), with a cutoff of 420 eV. Its points began at r²SCAN+rVV10's, and it had no search of its own for other sites or paths.", "search": "The learned potential PET-MAD-S v1.6.0, corrected to this case's 13 r²SCAN+rVV10 points, proposed the structures. From 6 unlike places it found 2 sites and traced 1 path between sites, and 6 exchanges with one surface atom, of which DFT followed the lowest if it came within about 0.6 eV of the hops. Every energy here is DFT's, but which sites a saddle joins, and the stability of each point in other directions, rest on that corrected potential. An exchange that DFT didn't follow can still end far below the adatom's lowest site.", "left_out": "The energies have no zero-point or thermal part, and no spin–orbit coupling. The cell is neutral, and the surface has no defects but those named."}, "known_errors": ["Against 87 measured barriers on flat faces, mostly of metals, r²SCAN+rVV10's median error is 26% (0.08 eV), more often too high than too low, which misses our mark of 20%. Between cases that share an adatom or a substrate and differ by over 0.1 eV, it has the right order in 169 of 186 pairs, with a mean error of 47% of the mean difference. The measurements have errors too, and those of different laboratories sometimes differ severalfold. On the 67 that all three have, the median errors are 25% in r²SCAN+rVV10, 26% in PBEsol and 19% in RPBE.", "Against 26 measured adsorption energies of metal atoms, nearly all on metals, r²SCAN+rVV10's median error is 26% (0.53 eV; always guessing the measured median gives 15%), and it binds too strongly in 21. That misses our mark of 10%.", "A harder search from other starts, begun on another potential, was made for 24 random cases of this sort. It changed none of 31 barriers by over 0.03 eV, and 2 more had a value in only one of the searches. Rearranged structures are only met by chance, and it met one over 0.1 eV below the usual search's lowest in 1 of those cases. In one its lowest site was 1.6 eV (20%) higher.", "In 15 random cases on flat metals, two more layers with a finer k-mesh and more vacuum changed barriers by a mean of 0.01 eV (2% of their mean size) and at most 0.03 eV, and adsorption energies by a mean of 0.04 eV (1% or less of their mean size) and at most 0.14 eV. In 1 case the larger cell gave no barrier. In one more the two cells' lowest sites were unlike structures, 2.8 eV apart.", "In 11 random cases on flat metals, a wider cell changed barriers by a mean of 0.01 eV (3% of their mean size) and at most 0.07 eV, and adsorption energies by a mean of 0.04 eV (1% of their mean size) and at most 0.11 eV. In one more the two cells' lowest sites were unlike structures, 1.1 eV apart."], "meanings": "An adsorption energy is from the clean slab and the free atom, and is negative where the atom binds. A barrier for hopping is the highest saddle on the lowest route that was found from the adatom's lowest site to a copy of it, less that site's energy. A structure counts as rearranged, and not as a site, if an atom of the slab has left its place, or if the adatom lies over 2 Å below where it would touch the slab from above (by covalent radii).", "energies_eV": {"barrier for hopping, in the easiest direction": {"r²SCAN+rVV10": 0.012, "PBEsol": 0.013, "RPBE": 0.011}, "adsorption energy": {"r²SCAN+rVV10": -1.958, "PBEsol": -1.983, "RPBE": -1.509}}, "agreement_between_methods": ["The barrier for hopping spans 0.002 eV among these 3 methods, or 17% of their mean size.", "The adsorption energy spans 0.474 eV among these 3 methods, or 26% of their mean size.", "They agree on the sign of each energy that more than one of them gives."], "rates_per_second": {"about": "At 25, 100, 250 and 400 °C, for crossing one copy of that saddle from the site that its barrier counts from, by transition-state theory with no tunnelling or recrossing. Every method takes r²SCAN+rVV10's prefactors, which treat the adatom alone, on a held slab, as a quantum harmonic oscillator. The prefactors haven't been checked against measurements, and an error of 0.1 eV in a barrier changes a rate 49-fold at 25 °C and 5.6-fold at 400 °C.", "hopping, in the easiest direction": {"prefactor": "1.1e12, 1.1e12, 1.1e12, 1.1e12 (from vibrations of 1.4, 1.5 and 4.9 THz at the site, and 2.0 and 4.9 THz across the saddle)", "note": "The barrier is under 3 kT from 25 °C in r²SCAN+rVV10, PBEsol and RPBE. The motion is then no longer by separate hops, and the rate is only a scale.", "r²SCAN+rVV10": "6.7e11, 7.4e11, 8.2e11, 8.7e11", "PBEsol": "6.5e11, 7.2e11, 8.1e11, 8.6e11", "RPBE": "7.0e11, 7.6e11, 8.4e11, 8.9e11", "fastest_over_slowest": "1.1, 1.1, 1, 1"}}, "routes_in_r²SCAN+rVV10": {"barrier for hopping, in the easiest direction": "Routes of this height span the whole plane. On the corrected potential one of them has 2 moves, of 1.7 and 1.7 Å, and advances by (2.9, 0.0) Å."}, "sites_and_saddles_in_r²SCAN+rVV10": {"lowest site": {"place": "an hcp hollow (above an atom of the second layer)", "nearest_neighbours_A": "2 Ag at 2.99, 1 Ag at 3.00", "height_over_the_clean_slab's_outermost_atom_A": 2.45, "most_displaced_atom_of_the_slab": "Ag, by 0.04 Å", "adatom's_Bader_charge_e": 0.82, "adatom's_Hirshfeld_moment_muB": 0.0, "change_in_the_work_function_eV": -1.23, "atoms_around_the_adatom_A": "Na 0.00 0.00 0.00; Ag 0.00 -1.65 -2.49; Ag 1.44 0.85 -2.48; Ag -1.45 0.85 -2.48; Ag 2.87 -1.64 -2.44; Ag -2.88 -1.64 -2.44; Ag 0.00 3.33 -2.44"}, "saddle of the hop": {"energy_over_the_lowest_site_eV": 0.012, "place": "a bridge", "nearest_neighbours_A": "1 Ag at 2.90, 1 Ag at 2.92, 1 Ag at 3.38", "height_over_the_clean_slab's_outermost_atom_A": 2.45, "most_displaced_atom_of_the_slab": "Ag, by 0.07 Å", "adatom's_Bader_charge_e": 0.82, "adatom's_Hirshfeld_moment_muB": 0.0, "change_in_the_work_function_eV": -1.24, "adatom's_rough_share_of_the_motion_along_the_path": 1.0, "atoms_around_the_adatom_A": "Na 0.00 0.00 0.00; Ag -1.43 -0.14 -2.52; Ag 1.49 -0.13 -2.51; Ag 0.03 2.34 -2.44; Ag 0.03 -2.61 -2.44; Ag -2.85 2.36 -2.45; Ag 2.91 2.36 -2.45"}, "other site 1": {"energy_over_the_lowest_site_eV": 0.0, "place": "an fcc hollow (above no atom of the second layer)", "nearest_neighbours_A": "2 Ag at 2.99, 1 Ag at 3.00", "height_over_the_clean_slab's_outermost_atom_A": 2.44, "most_displaced_atom_of_the_slab": "Ag, by 0.04 Å", "adatom's_Bader_charge_e": 0.82, "adatom's_Hirshfeld_moment_muB": 0.0, "change_in_the_work_function_eV": -1.23, "atoms_around_the_adatom_A": "Na 0.00 0.00 0.00; Ag -1.44 -0.83 -2.48; Ag 1.46 -0.83 -2.48; Ag 0.01 1.68 -2.48; Ag 0.01 -3.31 -2.44; Ag -2.86 1.67 -2.44; Ag 2.88 1.66 -2.44"}}, "clean_surface": {"work_function_eV": {"r²SCAN+rVV10": 4.53, "PBEsol": 4.61, "RPBE": 4.25}, "top_layer's_d_band_centre_from_the_Fermi_level_eV": {"r²SCAN+rVV10": {"Ag": -4.45}}}, "free_atom": {"moment_muB": {"r²SCAN+rVV10": 1.0, "PBEsol": 1.0, "RPBE": 1.0}}, "run_times": ["r²SCAN+rVV10 relaxation of a bulk metal in the DFT code (1 atoms): 8 s on 8 vCPUs (AMD EPYC).", "r²SCAN+rVV10 relaxation of a clean slab (64 atoms): 305 s on 16 vCPUs (AMD EPYC).", "search for sites and paths on the learned potential PET-MAD-S v1.6.0 (65 atoms): 379 s on 8 vCPUs (AMD EPYC).", "r²SCAN+rVV10 single points that steer the search in the DFT code, 2 runs (65 atoms): 12 to 17 s each on one H100.", "search for sites and paths on the learned potential PET-MAD-S v1.6.0, corrected to the DFT points so far, 3 runs (65 atoms): 106 to 478 s each on 8 vCPUs (AMD EPYC).", "r²SCAN+rVV10 points that settle a minimum, and its search for lower states, in the DFT code, 3 runs (65 atoms): 41 to 61 s each on one H100.", "r²SCAN+rVV10 points that settle a saddle, and its search for lower states, in the DFT code (65 atoms): 41 s on one H100.", "r²SCAN+rVV10 single point of a clean slab, with the search for lower states, in the DFT code (64 atoms): 282 s on 16 vCPUs (AMD EPYC).", "r²SCAN+rVV10 states of a free atom in the DFT code (1 atoms): 26 s on 8 vCPUs (AMD EPYC).", "r²SCAN+rVV10 single points for the adatom's vibrations in the DFT code, 2 runs (65 atoms): 20 s each on one H100.", "PBEsol relaxation of a bulk metal in the DFT code (1 atoms): 8 s on 8 vCPUs (AMD EPYC).", "PBEsol relaxation of a clean slab, 2 runs (64 atoms): 17 to 150 s each on 16 vCPUs (AMD EPYC).", "PBEsol single point of a clean slab, with the search for lower states, in the DFT code (64 atoms): 175 s on 16 vCPUs (AMD EPYC).", "PBEsol states of a free atom in the DFT code (1 atoms): 9 s on 8 vCPUs (AMD EPYC).", "PBEsol points that settle a saddle, and its search for lower states, in the DFT code (65 atoms): 29 s on one H100.", "PBEsol points that settle a minimum, and its search for lower states, in the DFT code, 2 runs (65 atoms): 24 to 36 s each on one H100.", "RPBE relaxation of a bulk metal in the DFT code (1 atoms): 8 s on 8 vCPUs (AMD EPYC).", "RPBE relaxation of a clean slab, 2 runs (64 atoms): 17 to 169 s each on 16 vCPUs (AMD EPYC).", "RPBE single point of a clean slab, with the search for lower states, in the DFT code (64 atoms): 179 s on 16 vCPUs (AMD EPYC).", "RPBE states of a free atom in the DFT code (1 atoms): 10 s on 8 vCPUs (AMD EPYC).", "RPBE points that settle a saddle, and its search for lower states, in the DFT code (65 atoms): 31 s on one H100.", "RPBE points that settle a minimum, and its search for lower states, in the DFT code, 2 runs (65 atoms): 30 to 59 s each on one H100."]}